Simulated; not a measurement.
{"material": "amorphous W₆₄Y₃₆", "nominal_atomic_percent": {"W": 64.0, "Y": 36.0}, "how_its_cells_were_made": "The learned potential PET-MAD-S 1.6 cooled 6 melts of about 100 atoms (starting temperature 2500 to 2900 K) at 20 to 22 K/ps, with its pressure corrected to DFT's, to 45% of their starting temperature, and then to 300 K in a few ps. VASP, in r²SCAN at one k-point, without spin, then relaxed each glass's atoms and volume at 0 K. So fast a quench leaves more disorder than a real glass has, and the composition may really crystallise or unmix.", "caution": "Some of these results are doubtful; see the notes after them.", "cell": "Number 6 of 6. One cell's values scatter about the glass's.", "atoms_in_the_cell": {"W": 64, "Y": 36}, "structure": {"method": "A learned potential's quench, relaxed in r²SCAN by VASP.", "cubic_cell_side_angstrom": 12.931, "positions_angstrom": {"W": [[2.96, 12.0, 1.94], [2.24, 0.96, 6.95], [8.51, 9.58, 11.41], [6.28, 7.92, 12.15], [7.47, 6.14, 0.85], [0.29, 4.5, 9.47], [6.62, 6.26, 7.69], [3.63, 6.56, 11.98], [3.21, 1.41, 11.27], [5.16, 0.33, 3.48], [7.91, 5.05, 5.46], [4.62, 0.69, 0.69], [0.19, 12.76, 8.4], [4.94, 12.44, 10.94], [6.37, 2.61, 4.34], [3.82, 9.15, 11.32], [6.34, 10.32, 10.3], [7.75, 8.02, 9.48], [2.85, 11.56, 12.18], [0.16, 12.83, 5.57], [6.08, 7.91, 2.17], [4.09, 6.68, 3.27], [8.47, 6.75, 3.62], [11.2, 8.96, 11.99], [11.81, 2.02, 9.8], [0.45, 11.41, 0.26], [6.95, 3.51, 9.55], [1.68, 0.95, 0.53], [6.34, 7.37, 4.94], [10.39, 8.51, 9.56], [5.48, 2.59, 11.56], [0.52, 0.41, 2.82], [5.12, 7.61, 9.45], [1.11, 5.39, 11.96], [9.38, 2.48, 10.51], [2.34, 5.87, 1.3], [3.63, 4.32, 10.54], [12.48, 9.19, 1.25], [11.44, 4.1, 11.45], [6.17, 5.56, 10.76], [0.69, 0.15, 11.04], [2.84, 12.76, 4.6], [6.42, 5.2, 3.06], [9.42, 1.71, 8.19], [8.97, 2.78, 5.82], [10.95, 0.15, 6.93], [0.88, 2.84, 11.7], [1.58, 2.13, 9.19], [1.0, 7.9, 12.39], [1.43, 2.24, 4.64], [5.11, 4.97, 5.48], [5.8, 2.86, 1.69], [3.9, 4.1, 3.04], [4.6, 4.71, 8.08], [12.17, 6.84, 10.57], [4.25, 2.11, 8.7], [2.84, 12.49, 9.28], [4.04, 10.11, 9.09], [3.14, 3.51, 0.28], [6.65, 2.95, 7.0], [2.21, 3.95, 7.49], [3.09, 1.78, 2.68], [5.21, 5.12, 0.42], [4.02, 2.58, 5.73]], "Y": [[11.06, 8.13, 3.84], [5.9, 10.69, 0.63], [6.29, 9.48, 7.18], [10.54, 11.48, 1.28], [8.92, 10.93, 8.3], [0.42, 3.55, 1.99], [11.08, 5.01, 4.88], [11.52, 6.24, 0.9], [1.88, 5.14, 4.88], [8.92, 8.71, 1.24], [12.36, 2.79, 6.92], [11.35, 1.49, 0.13], [9.75, 4.82, 8.42], [6.89, 0.56, 9.11], [10.87, 11.94, 10.59], [2.19, 7.0, 9.37], [0.92, 10.56, 3.64], [3.15, 8.93, 1.17], [8.01, 0.05, 5.7], [10.73, 11.21, 4.56], [9.1, 3.9, 2.71], [10.97, 1.47, 3.93], [1.08, 7.55, 3.34], [9.18, 6.31, 11.36], [4.94, 12.53, 6.78], [2.14, 10.63, 6.84], [7.71, 9.95, 4.01], [3.7, 7.51, 6.51], [7.75, 12.92, 12.06], [7.82, 0.55, 2.41], [9.14, 7.84, 6.58], [11.93, 10.08, 7.29], [0.8, 10.0, 10.19], [12.65, 6.79, 7.3], [8.13, 3.49, 12.67], [4.47, 10.03, 3.98]]}}, "density": {"method": "The volume that VASP's r²SCAN gave after the learned potential's quench.", "known_error": "Against 31 measured amorphous metals it was 3% high on average, and its root-mean-square error in a change was 9%.", "g_per_cm3": 11.5}, "resistivity": {"method": "Calculated by the Kubo–Greenwood formula, in r²SCAN without spin, by our plane-wave PAW DFT code, at 500 eV on a shifted 3×3×3 mesh. The formula's delta function is broadened to a half-width of 0.1 eV at 1/e of its height. The conductivity is averaged over the axes. The structure is VASP's relaxed one, with no thermal motion, so the temperature enters only by the Fermi function. Spin–orbit coupling, localisation beyond the cell, and a real sample's impurities, voids and surfaces are left out.", "known_error": "It narrowly missed our bar on 93 measured amorphous metals with under 40% of Mn, Fe and Co. It was about 10% low on average, and the root-mean-square error of the logarithm was 26% (32% among films), against 53% for one constant. By a split made afterwards, the 71 that are based on transition metals give 21% against 28%, with 83% of clearly different pairs in the right order, where our bar is 85%. All ten that measure over 300 µΩ cm came out at 0.4 to 0.7 of that. Only one of the 93 held nitrogen, and none was a boride or phosphide of an early transition metal.", "at_300_k_microohm_cm": 186.0, "at_other_broadenings_microohm_cm": {"0.05 eV": 184.0, "0.2 eV": 184.0, "0.4 eV": 175.0}, "notes_on_the_results": {"cautions": ["Among the checked alloys that were calculated at 100 to 200 µΩ cm, one constant did as well as this method (22%), so a small difference from another such alloy may not be real."]}}, "density_of_states": {"method": "Our sums over the same levels, in r²SCAN without spin, by our plane-wave PAW DFT code, each broadened by exp(−x²/s²) with s = 0.15 eV, and counting both spins.", "known_error": "It wasn't checked against measurements. A measured Sommerfeld coefficient is larger than the bare one, by the electrons' coupling to vibrations and spins.", "at_the_fermi_level_per_ev_and_atom": 0.88}, "notes_on_the_results": {"caution": ["Some or all of this alloy's cells have partly unmixed, into domains about as wide as a cell. So the values can depend on the cell's size, and needn't be a uniform glass's."]}, "run_times": ["r²SCAN ground state and Kubo–Greenwood sums in our DFT code (100 atoms): 371 s on 16 vCPUs (AMD EPYC)."]}